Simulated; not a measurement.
{"formula": "Y3BiSe", "space_group": "Pnma", "property": "relaxed structure and formation energy", "method": {"name": "r²SCAN+rVV10", "program": "our DFT code", "known_error": "On compounds with a large volume per atom in our tests, it missed measured formation enthalpies by 0.06 eV per atom and volumes by 1.7% on average. Its competing phases and elements may have used any of our builds. Put on one zero, their energies agreed within 0.13 meV per atom in nine of ten, but about one magnetic run in fifty ended in another state."}, "notes": ["A learned potential took the relaxation's first steps, and DFT finished it. No distortion of lower symmetry was looked for, except any that an order of spins or orbitals brings, so the crystal may be unstable against one.", "The values with spin–orbit coupling rest on a further run, with no atom moved and the spins started along c. All the others leave it out. In our tests on six compounds, our DFT code and VASP differed by 0.01 eV per atom on average in the coupling's effect on the formation energy.", "The hull is built from a list of measured and predicted phases of these elements, in the same method. Most of those were relaxed by a learned potential and then loosely by DFT, which in a few left the potential's cell as it was.", "In our tests the cohesive energies of 22 transition metals missed by 0.4 eV per atom on average, and a compound carries its elements' errors in proportion.", "Without spin–orbit coupling, which lowers free atoms of Tl, Pb, Bi and Po, the cohesive energy is too high.", "The states at the Fermi level are averaged over about 0.1 eV.", "A label such as Y1 counts that element's sites, in the structure's order.", "The formation energy is relative to hcp Y (ferromagnetic in r²SCAN+rVV10, unlike the real metal; the moments lower that metal by about 40 meV per Y atom), rhombohedral Bi and trigonal Se.", "Our list of phases has no other structure of this formula, so none was compared.", "r²SCAN+rVV10 can give a metal moments that are too large, or that the real one lacks, and can choose the wrong order."], "caution": "Some of these results are doubtful; see the notes after them.", "structure": {"cell": {"a": 8.843, "b": 4.158, "c": 14.888}, "sites": [["Y", "4c", 0.0307, 0.25, 0.1143], ["Y", "4c", 0.1578, 0.25, 0.5188], ["Y", "4c", 0.2987, 0.25, 0.7786], ["Bi", "4c", 0.4296, 0.25, 0.1759], ["Se", "4c", 0.164, 0.25, 0.9453]], "relaxed_in": "r²SCAN+rVV10", "before_relaxation": {"source": "a calculated one from the Alexandria database", "space_group": "Pnma", "cell": {"a": 8.833, "b": 4.192, "c": 15.044}, "sites": [["Y", "4c", 0.0304, 0.25, 0.1144], ["Y", "4c", 0.1598, 0.25, 0.5208], ["Y", "4c", 0.2957, 0.25, 0.7776], ["Bi", "4c", 0.4327, 0.25, 0.1748], ["Se", "4c", 0.1645, 0.25, 0.9453]]}}, "values": {"formation_energy_eV_per_atom": -1.263, "energy_above_hull_meV_per_atom": 28, "cohesive_energy_eV_per_atom": 4.92, "band_gap_eV": 0.0, "states_at_fermi_level_per_eV_per_atom": 0.48, "unenhanced_sommerfeld_coefficient_mJ_per_K2_per_mol_of_atoms": 1.14, "density_g_per_cm3": 6.73, "volume_Å3_per_atom": 27.37, "magnetic_order": "antiferromagnetic", "kind_of_order_is_decided_in_this_method": false, "net_moment_μB_per_formula_unit": 0.0, "formation_energy_with_spin_orbit_eV_per_atom": -1.248, "band_gap_with_spin_orbit_eV": 0.0, "states_at_fermi_level_with_spin_orbit_per_eV_per_atom": 0.48, "dimensions_of_bonding": 3, "is_polar": false, "nearest_neighbours_Å": {"Y–Se": 2.75, "Y–Bi": 3.22}, "neighbours": {"Y1": "3 Se (1 at 2.78 and 2 at 2.84 Å), 2 Bi at 3.25 and 3.65 Å and 2 Y at 3.55 Å", "Y2": "2 Se at 2.83 Å (95° apart), 3 Bi (2 at 3.22 and 1 at 3.53 Å) and 2 Y at 3.52 Å", "Y3": "1 Se at 2.75 Å, 4 Bi (2 at 3.25 and 2 at 3.28 Å) and 2 Y at 3.55 Å", "Bi": "9 Y at 3.22 to 3.65 Å", "Se": "6 Y at 2.75 to 2.84 Å [SeY₆ octahedron, angles 83 to 96°]"}, "lowest_mixture_of_other_formulas": [{"formula": "Y5Bi3", "space_group": "Pnma", "share_of_atoms": 0.533, "formation_energy_eV_per_atom": -0.889, "structure_is_from": "the Materials Project"}, {"formula": "YSe", "space_group": "Fm-3m", "share_of_atoms": 0.4, "formation_energy_eV_per_atom": -2.041, "structure_is_from": "the Materials Project"}, {"formula": "Y", "share_of_atoms": 0.067}], "energy_above_that_mixture_meV_per_atom": 28}, "notes_on_the_results": {"notes": ["Through its 3 Se, Y1 shares edges with 3 Y, and corners with 9 Y (Y–Se–Y 83 to 179°). Through its 2 Se, Y2 shares an edge with 1 Y, and corners with 8 Y (Y–Se–Y 83 to 175°). Through its 1 Se, Y3 shares corners with 5 Y (Y–Se–Y 89 to 179°). That count leaves out Bi.", "The magnetic order is undecided, since the lowest states are too close to rank with confidence."]}, "run_times": {"relaxation_and_ground_state": ["The learned potential PET-MAD, first guess at the structure, which DFT may not use (20 atoms): 14 s on 4 vCPUs (AMD EPYC).", "Our DFT code, r²SCAN+rVV10 single point (20 atoms, 16 k-points, spin-polarised): 38 s on 4 vCPUs (AMD EPYC).", "Our DFT code, r²SCAN+rVV10 single point, 14 runs: from 9 s (20 atoms, 56 k-points, light settings) to 2.0 min (40 atoms, 36 k-points, spin-polarised, light settings) on 16 vCPUs, summing to 11 min.", "Our DFT code, r²SCAN+rVV10 relaxation (20 atoms, 72 k-points, spin-polarised, 6 steps): 62 s on 16 vCPUs (AMD EPYC).", "Our DFT code, r²SCAN+rVV10 single point with band energies (20 atoms, 180 k-points, bands at 141 k-points, spin-polarised): 2.8 min on 16 vCPUs (Intel Xeon).", "Our DFT code, r²SCAN+rVV10 single point with density of states (20 atoms, 32 k-points, 256-point k-mesh for the density of states, spin-polarised): 94 s on 16 vCPUs (Intel Xeon).", "Our DFT code, r²SCAN+rVV10+SOC single point with density of states (20 atoms, 32 k-points, 256-point k-mesh for the density of states): 3.0 min on 16 vCPUs (Intel Xeon).", "Together these used 5.3 vCPU-hours."]}}